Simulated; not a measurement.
{"formula": "Mg2Co3Ga4", "space_group": "Fmmm", "property": "magnetic ground state among collinear orders", "method": {"name": "r²SCAN", "program": "dft", "known_error": "On metals of V to Ni other than oxides and halides in our tests, it told rightly whether a magnet has a net moment or is an antiferromagnet in 82 of 96, made strong magnets' net moments 14% too large on average, and gave moments to 13 of 22 that have no magnetic order. Its competing phases and elements may have used any of our builds. Put on one zero, their energies agreed within 0.13 meV per atom in nine of ten, but about one magnetic run in fifty ended in another state."}, "notes": ["The moments are spins alone, and a site's is that within a sphere whose radius is about 0.4 of its atom's shortest bond.", "A label such as Co1 counts that element's sites, in the structure's order.", "r²SCAN puts the magnetic metals Cr, Fe and Co too low in energy beside many of their compounds, so one that has been made can seem unstable, most of all where that element is among its competing phases.", "Plain r²SCAN's moments in the antiferromagnetic metals that we tested were about right where the measured ones are large, but 1 to 2 μB too high where those are about 2 μB or less. Plain r²SCAN also gives moments, small or large, to many metals that have no magnetic order."], "caution": "Some of these results are doubtful; see the notes after them.", "structure": {"cell": {"a": 5.09, "b": 8.416, "c": 12.391}, "sites": [["Mg", "8i", 0, 0, 0.3847], ["Co", "4a", 0, 0, 0], ["Co", "8e", 0.25, 0.25, 0], ["Ga", "16m", 0, 0.1634, 0.1671]], "relaxed_in": "r²SCAN", "starting_structure": "a calculated one from the Alexandria database"}, "values": {"magnetic_order": "antiferromagnetic", "kind_of_order_is_decided_in_this_method": true, "net_moment_μB_per_formula_unit": 0.0, "site_moments_μB": {"Mg": [0.04, -0.04], "Co1": [1.67, -1.67], "Co2": [1.62, -1.62]}, "list_of_orders": [{"order": "the ground state's order (spins opposed in none of the Co1–Co2 pairs at 2.46 Å, none of the Co2–Co2 pairs at 2.59 Å and all at 6.17 Å)", "energy_meV_per_magnetic_atom": -2.6}, {"order": "parallel spins", "energy_meV_per_magnetic_atom": 0}, {"order": "spins opposed in 1/4 of the Co1–Co2 pairs at 2.46 Å, half of the Co2–Co2 pairs at 2.59 Å and all at 6.17 Å", "energy_meV_per_magnetic_atom": 58}, {"order": "spins opposed in all of the Co1–Co2 pairs at 2.46 Å, none of the Co2–Co2 pairs at 2.59 Å and all at 6.17 Å", "energy_meV_per_magnetic_atom": 155}]}, "ground_state": {"method": "r²SCAN", "program": "dft", "energy_above_hull_meV_per_atom": 67}, "notes_on_the_results": {"notes": ["By their coarse meshes of k-points, the list's energies can be several meV off.", "In a separate calculation of its elastic constants at 0 K, a strain lowered the structure's energy, so it came out mechanically unstable. These values are for it undistorted.", "Spins are parallel out to 5.09 Å, and opposed in all of the Co2–Co2 pairs at 6.20 Å and in none of the Co1–Co2 pairs at 6.44 Å. The spins form alternating (001) layers, 6.2 Å apart.", "This is the lowest state found from 13 collinear starts. The list's distances and energies, per Co, are from rougher runs with fewer k-points, on the structure relaxed from parallel spins. With the two compared states relaxed and with the full k-points, this state lies 33 meV per Co below parallel spins. The list leaves out further states, from +59 up.", "This order ends lower than in the list, after a relaxation that strains the crystal by up to 1.8% and shifts atoms by up to 0.07 Å."]}}